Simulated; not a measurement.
{"material": "amorphous P₀.₅Sc₀.₅O₁.₂₂N₀.₅₂ on 4H-SiC", "family": "amorphous insulators on GaN and silicon carbide", "design": {"channel": "4H-SiC", "host": "P", "guest": "Sc", "share": 0.5, "nitrogen": 0.3}, "what": "one periodic stack of amorphous P₀.₅Sc₀.₅O₁.₂₂N₀.₅₂ and 4H-SiC(0001), with two interfaces", "formula": "Sc20C120H24N24O56P20Si120", "method": "Quenched from the melt with the learned potential PET-MAD, and partly relaxed in r²SCAN with the channel's inner planes held. The barriers use this stack's line-up, HSE06 edges for the channel, and dielectric-dependent PBE0 edges for the vibrating glass. The channel is two mirrored halves, whose backs are capped with hydrogen and face each other across a gap.", "check_against_measurements": {"summary": "Barriers for holes were compared with 18 photoemission values from three groups, mostly of simple oxides on GaN. A change of insulator within one group's values was 0.63 eV off, against 1.03 eV for predicting no change, but among the metal oxides alone it was hardly better than predicting no change. Barriers for electrons failed the same check (1.6 eV off, no better than no change), and oxynitrides, the interface's own dipole and the other properties are unchecked.", "properties": {"barrier for holes": {"bar": "missed, with an error in a change of 0.63 eV, where 0.5 was allowed and predicting no change gives 1.03", "least_change_taken_as_resolved": "0.65 eV"}}, "failed": {"barrier for electrons": "an error in a change of 1.63 eV, against a bar of 0.50 and 1.60 for predicting no change"}}, "caveats": ["The hybrid's gaps of these glasses can miss those of real films by about 2 eV either way. Silica's is 9.9 eV against a measured 8.9 (Afanas'ev and Stesmans, 2000), and MgO's barriers on GaN are 2.3 eV for holes and 0.1 for electrons, against a measured 1.2 and 2.8 (Supardan and colleagues, 2019)."], "caution": "Some of these results are doubtful; see the notes after them.", "quench_ps": 13.8, "barriers_ev": {"electrons": 1.311, "holes": 1.518}, "r2scan_gap_at_one_k_point_ev": 1.465, "largest_force_left_ev_angstrom": 0.104, "structure_from_learned_potential": {"lattice_angstrom": [[9.228, 5.328, 0.0], [-9.228, 5.328, 0.0], [0.0, 0.0, 45.235]], "sites_fractional": [["Si", 0.9998, 0.4993, 0.6063], ["Si", 0.1646, 0.8304, 0.6045], ["Si", 0.0042, 0.0061, 0.6053], ["Si", 0.1623, 0.335, 0.6057], ["Si", 0.3345, 0.6667, 0.6039], ["Si", 0.3344, 0.1664, 0.6065], ["Si", 0.4927, 0.4932, 0.6054], ["Si", 0.666, 0.8293, 0.6048], ["Si", 0.5016, 0.9947, 0.607], ["Si", 0.6653, 0.3418, 0.6086], ["Si", 0.8364, 0.6745, 0.6045], ["Si", 0.8312, 0.1662, 0.6096], ["C", 0.1672, 0.6662, 0.5915], ["C", 0.3342, 0.9976, 0.5932], ["C", 0.169, 0.1697, 0.592], ["C", 0.3309, 0.4996, 0.5913], ["C", 0.5025, 0.8331, 0.591], ["C", 0.4988, 0.3313, 0.5913], ["C", 0.6646, 0.6632, 0.5918], ["C", 0.8332, 0.9996, 0.5932], ["C", 0.6654, 0.1697, 0.5948], ["C", 0.8338, 0.5041, 0.593], ["C", 0.0034, 0.8386, 0.591], ["C", 0.9947, 0.3306, 0.5922], ["Si", 0.1667, 0.6664, 0.5499], ["Si", 0.3339, 0.9999, 0.5506], ["Si", 0.1673, 0.1674, 0.5503], ["Si", 0.3327, 0.4996, 0.5499], ["Si", 0.5007, 0.8337, 0.5496], ["Si", 0.4999, 0.3326, 0.5502], ["Si", 0.6661, 0.6657, 0.55], ["Si", 0.8334, 0.0005, 0.5507], ["Si", 0.6666, 0.1679, 0.5516], ["Si", 0.8327, 0.5, 0.5507], ["Si", 0.0008, 0.8346, 0.5495], ["Si", 0.9983, 0.3323, 0.5507], ["C", 0.1667, 0.5, 0.5364], ["C", 0.3333, 0.8333, 0.5364], ["C", 0.1667, 1.0, 0.5364], ["C", 0.3333, 0.3333, 0.5364], ["C", 0.5, 0.6667, 0.5364], ["C", 0.5, 0.1667, 0.5364], ["C", 0.6667, 0.5, 0.5364], ["C", 0.8333, 0.8333, 0.5364], ["C", 0.6667, 1.0, 0.5364], ["C", 0.8333, 0.3333, 0.5364], ["C", 0.0, 0.6667, 0.5364], ["C", 0.0, 0.1667, 0.5364], ["Si", 0.1667, 0.5, 0.4945], ["Si", 0.3333, 0.8333, 0.4945], ["Si", 0.1667, 1.0, 0.4945], ["Si", 0.3333, 0.3333, 0.4945], ["Si", 0.5, 0.6667, 0.4945], ["Si", 0.5, 0.1667, 0.4945], ["Si", 0.6667, 0.5, 0.4945], ["Si", 0.8333, 0.8333, 0.4945], ["Si", 0.6667, 1.0, 0.4945], ["Si", 0.8333, 0.3333, 0.4945], ["Si", 0.0, 0.6667, 0.4945], ["Si", 0.0, 0.1667, 0.4945], ["C", 0.1667, 0.6667, 0.4806], ["C", 0.3333, 0.0, 0.4806], ["C", 0.1667, 0.1667, 0.4806], ["C", 0.3333, 0.5, 0.4806], ["C", 0.5, 0.8333, 0.4806], ["C", 0.5, 0.3333, 0.4806], ["C", 0.6667, 0.6667, 0.4806], ["C", 0.8333, 0.0, 0.4806], ["C", 0.6667, 0.1667, 0.4806], ["C", 0.8333, 0.5, 0.4806], ["C", 0.0, 0.8333, 0.4806], ["C", 0.0, 0.3333, 0.4806], ["Si", 0.1667, 0.6667, 0.4388], ["Si", 0.3333, 0.0, 0.4388], ["Si", 0.1667, 0.1667, 0.4388], ["Si", 0.3333, 0.5, 0.4388], ["Si", 0.5, 0.8333, 0.4388], ["Si", 0.5, 0.3333, 0.4388], ["Si", 0.6667, 0.6667, 0.4388], ["Si", 0.8333, 0.0, 0.4388], ["Si", 0.6667, 0.1667, 0.4388], ["Si", 0.8333, 0.5, 0.4388], ["Si", 0.0, 0.8333, 0.4388], ["Si", 0.0, 0.3333, 0.4388], ["C", 1.0, 0.5, 0.425], ["C", 0.1667, 0.8333, 0.425], ["C", 0.0, 0.0, 0.425], ["C", 0.1667, 0.3333, 0.425], ["C", 0.3333, 0.6667, 0.425], ["C", 0.3333, 0.1667, 0.425], ["C", 0.5, 0.5, 0.425], ["C", 0.6667, 0.8333, 0.425], ["C", 0.5, 1.0, 0.425], ["C", 0.6667, 0.3333, 0.425], ["C", 0.8333, 0.6667, 0.425], ["C", 0.8333, 0.1667, 0.425], ["Si", 1.0, 0.5, 0.3832], ["Si", 0.1667, 0.8333, 0.3832], ["Si", 0.0, 0.0, 0.3832], ["Si", 0.1667, 0.3333, 0.3832], ["Si", 0.3333, 0.6667, 0.3832], ["Si", 0.3333, 0.1667, 0.3832], ["Si", 0.5, 0.5, 0.3832], ["Si", 0.6667, 0.8333, 0.3832], ["Si", 0.5, 1.0, 0.3832], ["Si", 0.6667, 0.3333, 0.3832], ["Si", 0.8333, 0.6667, 0.3832], ["Si", 0.8333, 0.1667, 0.3832], ["C", 0.1667, 0.6667, 0.3692], ["C", 0.3333, 0.0, 0.3692], ["C", 0.1667, 0.1667, 0.3692], ["C", 0.3333, 0.5, 0.3692], ["C", 0.5, 0.8333, 0.3692], ["C", 0.5, 0.3333, 0.3692], ["C", 0.6667, 0.6667, 0.3692], ["C", 0.8333, 0.0, 0.3692], ["C", 0.6667, 0.1667, 0.3692], ["C", 0.8333, 0.5, 0.3692], ["C", 0.0, 0.8333, 0.3692], ["C", 0.0, 0.3333, 0.3692], ["H", 0.1667, 0.6667, 0.3456], ["H", 0.3333, 0.0, 0.3456], ["H", 0.1667, 0.1667, 0.3456], ["H", 0.3333, 0.5, 0.3456], ["H", 0.5, 0.8333, 0.3456], ["H", 0.5, 0.3333, 0.3456], ["H", 0.6667, 0.6667, 0.3456], ["H", 0.8333, 0.0, 0.3456], ["H", 0.6667, 0.1667, 0.3456], ["H", 0.8333, 0.5, 0.3456], ["H", 0.0, 0.8333, 0.3456], ["H", 0.0, 0.3333, 0.3456], ["Si", 0.0002, 0.5033, 0.9987], ["Si", 0.1712, 0.8428, 0.0008], ["Si", 0.9973, 0.0, 0.0006], ["Si", 0.1672, 0.3355, 0.0002], ["Si", 0.3325, 0.6728, 0.9999], ["Si", 0.3367, 0.175, 0.0003], ["Si", 0.4972, 0.5025, 0.9981], ["Si", 0.6632, 0.8335, 0.0005], ["Si", 0.5029, 0.007, 0.9997], ["Si", 0.6661, 0.3349, 0.9996], ["Si", 0.8338, 0.6725, 0.0009], ["Si", 0.8352, 0.1684, 0.9985], ["C", 0.166, 0.6719, 0.0132], ["C", 0.3367, 0.0072, 0.0138], ["C", 0.1646, 0.167, 0.0137], ["C", 0.3328, 0.5046, 0.0134], ["C", 0.4986, 0.8376, 0.0139], ["C", 0.5026, 0.3398, 0.0141], ["C", 0.6645, 0.6667, 0.0134], ["C", 0.8324, 0.0002, 0.0139], ["C", 0.6688, 0.1703, 0.0141], ["C", 0.8333, 0.5042, 0.0129], ["C", 0.0015, 0.8365, 0.0142], ["C", 0.0018, 0.3368, 0.0133], ["Si", 0.1665, 0.6673, 0.0554], ["Si", 0.3344, 0.0016, 0.0557], ["Si", 0.1659, 0.1665, 0.0556], ["Si", 0.3334, 0.501, 0.0554], ["Si", 0.4997, 0.8342, 0.0556], ["Si", 0.5009, 0.3348, 0.0555], ["Si", 0.6656, 0.6657, 0.0555], ["Si", 0.8333, 0.0004, 0.0555], ["Si", 0.667, 0.1672, 0.0554], ["Si", 0.833, 0.5004, 0.0552], ["Si", 0.0003, 0.8338, 0.0561], ["Si", 0.0003, 0.3339, 0.0551], ["C", 0.1667, 0.5, 0.0695], ["C", 0.3333, 0.8333, 0.0695], ["C", 0.1667, 1.0, 0.0695], ["C", 0.3333, 0.3333, 0.0695], ["C", 0.5, 0.6667, 0.0695], ["C", 0.5, 0.1667, 0.0695], ["C", 0.6667, 0.5, 0.0695], ["C", 0.8333, 0.8333, 0.0695], ["C", 0.6667, 1.0, 0.0695], ["C", 0.8333, 0.3333, 0.0695], ["C", 0.0, 0.6667, 0.0695], ["C", 0.0, 0.1667, 0.0695], ["Si", 0.1667, 0.5, 0.1113], ["Si", 0.3333, 0.8333, 0.1113], ["Si", 0.1667, 1.0, 0.1113], ["Si", 0.3333, 0.3333, 0.1113], ["Si", 0.5, 0.6667, 0.1113], ["Si", 0.5, 0.1667, 0.1113], ["Si", 0.6667, 0.5, 0.1113], ["Si", 0.8333, 0.8333, 0.1113], ["Si", 0.6667, 1.0, 0.1113], ["Si", 0.8333, 0.3333, 0.1113], ["Si", 0.0, 0.6667, 0.1113], ["Si", 0.0, 0.1667, 0.1113], ["C", 0.1667, 0.6667, 0.1253], ["C", 0.3333, 0.0, 0.1253], ["C", 0.1667, 0.1667, 0.1253], ["C", 0.3333, 0.5, 0.1253], ["C", 0.5, 0.8333, 0.1253], ["C", 0.5, 0.3333, 0.1253], ["C", 0.6667, 0.6667, 0.1253], ["C", 0.8333, 0.0, 0.1253], ["C", 0.6667, 0.1667, 0.1253], ["C", 0.8333, 0.5, 0.1253], ["C", 0.0, 0.8333, 0.1253], ["C", 0.0, 0.3333, 0.1253], ["Si", 0.1667, 0.6667, 0.167], ["Si", 0.3333, 0.0, 0.167], ["Si", 0.1667, 0.1667, 0.167], ["Si", 0.3333, 0.5, 0.167], ["Si", 0.5, 0.8333, 0.167], ["Si", 0.5, 0.3333, 0.167], ["Si", 0.6667, 0.6667, 0.167], ["Si", 0.8333, 0.0, 0.167], ["Si", 0.6667, 0.1667, 0.167], ["Si", 0.8333, 0.5, 0.167], ["Si", 0.0, 0.8333, 0.167], ["Si", 0.0, 0.3333, 0.167], ["C", 1.0, 0.5, 0.1808], ["C", 0.1667, 0.8333, 0.1808], ["C", 0.0, 0.0, 0.1808], ["C", 0.1667, 0.3333, 0.1808], ["C", 0.3333, 0.6667, 0.1808], ["C", 0.3333, 0.1667, 0.1808], ["C", 0.5, 0.5, 0.1808], ["C", 0.6667, 0.8333, 0.1808], ["C", 0.5, 1.0, 0.1808], ["C", 0.6667, 0.3333, 0.1808], ["C", 0.8333, 0.6667, 0.1808], ["C", 0.8333, 0.1667, 0.1808], ["Si", 1.0, 0.5, 0.2226], ["Si", 0.1667, 0.8333, 0.2226], ["Si", 0.0, 0.0, 0.2226], ["Si", 0.1667, 0.3333, 0.2226], ["Si", 0.3333, 0.6667, 0.2226], ["Si", 0.3333, 0.1667, 0.2226], ["Si", 0.5, 0.5, 0.2226], ["Si", 0.6667, 0.8333, 0.2226], ["Si", 0.5, 1.0, 0.2226], ["Si", 0.6667, 0.3333, 0.2226], ["Si", 0.8333, 0.6667, 0.2226], ["Si", 0.8333, 0.1667, 0.2226], ["C", 0.1667, 0.6667, 0.2366], ["C", 0.3333, 0.0, 0.2366], ["C", 0.1667, 0.1667, 0.2366], ["C", 0.3333, 0.5, 0.2366], ["C", 0.5, 0.8333, 0.2366], ["C", 0.5, 0.3333, 0.2366], ["C", 0.6667, 0.6667, 0.2366], ["C", 0.8333, 0.0, 0.2366], ["C", 0.6667, 0.1667, 0.2366], ["C", 0.8333, 0.5, 0.2366], ["C", 0.0, 0.8333, 0.2366], ["C", 0.0, 0.3333, 0.2366], ["H", 0.1667, 0.6667, 0.2602], ["H", 0.3333, 0.0, 0.2602], ["H", 0.1667, 0.1667, 0.2602], ["H", 0.3333, 0.5, 0.2602], ["H", 0.5, 0.8333, 0.2602], ["H", 0.5, 0.3333, 0.2602], ["H", 0.6667, 0.6667, 0.2602], ["H", 0.8333, 0.0, 0.2602], ["H", 0.6667, 0.1667, 0.2602], ["H", 0.8333, 0.5, 0.2602], ["H", 0.0, 0.8333, 0.2602], ["H", 0.0, 0.3333, 0.2602], ["O", 0.1894, 0.3291, 0.9637], ["P", 0.1892, 0.8811, 0.9299], ["O", 0.9414, 0.4399, 0.769], ["N", 0.1319, 0.0951, 0.695], ["N", 0.4758, 0.4729, 0.6425], ["O", 0.2262, 0.8304, 0.8264], ["O", 0.1021, 0.4084, 0.8619], ["O", 0.6515, 0.8219, 0.9652], ["N", 0.0628, 0.1028, 0.8926], ["O", 0.9256, 0.4548, 0.8294], ["O", 0.9991, 0.6896, 0.7545], ["N", 0.31, 0.3117, 0.9142], ["Sc", 0.8872, 0.3163, 0.8628], ["P", 0.9082, 0.8385, 0.943], ["Sc", 0.5919, 0.6515, 0.9257], ["N", 0.6574, 0.8945, 0.7733], ["O", 0.8489, 0.433, 0.8954], ["O", 0.3046, 0.1771, 0.8676], ["P", 0.4701, 0.2836, 0.7947], ["P", 0.0582, 0.5905, 0.7606], ["O", 0.4893, 0.3381, 0.6882], ["P", 0.4919, 0.815, 0.6566], ["N", 0.6526, 0.3588, 0.6469], ["Sc", 0.8043, 0.1421, 0.6898], ["O", 0.5033, 0.0136, 0.9631], ["O", 0.8014, 0.8409, 0.9215], ["P", 0.8012, 0.057, 0.7656], ["Sc", 0.1372, 0.5457, 0.8266], ["P", 0.0106, 0.7683, 0.6639], ["N", 0.1493, 0.5889, 0.7295], ["Sc", 0.5028, 0.1237, 0.7369], ["O", 0.5882, 0.3743, 0.8198], ["P", 0.7749, 0.8489, 0.7876], ["O", 0.6955, 0.1954, 0.8361], ["O", 0.1463, 0.9694, 0.7453], ["O", 0.4235, 0.9687, 0.8645], ["O", 0.3455, 0.2141, 0.7339], ["O", 0.9911, 0.4987, 0.9633], ["O", 0.355, 0.6838, 0.6408], ["Sc", 0.4304, 0.7725, 0.771], ["O", 0.3832, 0.4454, 0.8365], ["N", 0.2864, 0.6642, 0.733], ["N", 0.6684, 0.6039, 0.6832], ["N", 0.4994, 0.9635, 0.6455], ["P", 0.9826, 0.0465, 0.862], ["O", 0.0196, 0.822, 0.9228], ["N", 0.9877, 0.6692, 0.6906], ["O", 0.9387, 0.3325, 0.698], ["N", 0.8557, 0.7267, 0.642], ["O", 0.5812, 0.3163, 0.8863], ["P", 0.2333, 0.1509, 0.898], ["P", 0.3453, 0.4591, 0.8034], ["O", 0.6673, 0.1561, 0.9162], ["P", 0.3289, 0.7061, 0.9292], ["O", 0.1806, 0.8728, 0.9645], ["N", 0.4814, 0.7871, 0.6907], ["P", 0.3609, 0.8444, 0.8424], ["Sc", 0.2855, 0.3198, 0.6687], ["O", 0.6772, 0.4948, 0.7362], ["O", 0.0218, 0.0313, 0.6425], ["O", 0.1599, 0.3403, 0.6412], ["Sc", 0.769, 0.3443, 0.7996], ["Sc", 0.4928, 0.1429, 0.6688], ["O", 0.7579, 0.1595, 0.782], ["P", 0.0134, 0.9683, 0.6743], ["O", 0.8418, 0.7036, 0.9638], ["Sc", 0.8345, 0.6725, 0.7261], ["N", 0.3248, 0.4824, 0.6982], ["P", 0.7411, 0.7517, 0.6645], ["P", 0.2287, 0.0696, 0.7198], ["O", 0.6661, 0.3259, 0.9631], ["P", 0.7213, 0.4658, 0.8905], ["Sc", 0.5052, 0.1738, 0.9342], ["O", 0.2675, 0.5549, 0.9162], ["O", 0.181, 0.6621, 0.784], ["Sc", 0.3019, 0.4721, 0.8798], ["N", 0.3493, 0.2037, 0.9633], ["O", 0.0103, 0.5104, 0.6412], ["O", 0.6199, 0.1426, 0.7022], ["O", 0.433, 0.6235, 0.7984], ["N", 0.6416, 0.8048, 0.644], ["N", 0.8332, 0.1628, 0.9615], ["N", 0.3613, 0.1296, 0.8079], ["Sc", 0.8389, 0.3336, 0.9401], ["O", 0.7535, 0.56, 0.8628], ["O", 0.4834, 0.8828, 0.8189], ["Sc", 0.0642, 0.5112, 0.6827], ["O", 0.5006, 0.6555, 0.7371], ["O", 0.8412, 0.0916, 0.734], ["O", 0.7239, 0.793, 0.82], ["O", 0.3228, 0.6859, 0.9637], ["N", 0.8464, 0.8865, 0.6867], ["O", 0.185, 0.4093, 0.8017], ["Sc", 0.479, 0.1738, 0.8503], ["Sc", 0.4798, 0.4437, 0.7316], ["N", 0.4094, 0.3852, 0.7815], ["N", 0.2713, 0.0395, 0.9157], ["O", 0.3122, 0.6905, 0.8542], ["O", 0.703, 0.5386, 0.9176], ["O", 0.9868, 0.9756, 0.9627], ["N", 0.8982, 0.0243, 0.79], ["O", 0.491, 0.7912, 0.9206], ["O", 0.3311, 0.0252, 0.7035], ["O", 0.3354, 0.1603, 0.6427], ["O", 0.8244, 0.1531, 0.645], ["P", 0.5847, 0.4492, 0.6631], ["O", 0.526, 0.6057, 0.8821], ["Sc", 0.2388, 0.9365, 0.7856], ["Sc", 0.6054, 0.5944, 0.8435], ["Sc", 0.6678, 0.996, 0.9391], ["N", 0.4704, 0.4914, 0.9595], ["O", 0.5751, 0.2732, 0.7714], ["O", 0.1398, 0.8123, 0.6415], ["Sc", 0.7054, 0.0212, 0.8211], ["P", 0.4025, 0.6411, 0.71], ["N", 0.2423, 0.7804, 0.918], ["P", 0.3318, 0.3339, 0.95], ["O", 0.4021, 0.9488, 0.7623], ["O", 0.8646, 0.0954, 0.8585], ["O", 0.8032, 0.7522, 0.7684]]}, "structure_after_r2scan": {"lattice_angstrom": [[9.228, 5.328, 0.0], [-9.228, 5.328, 0.0], [0.0, 0.0, 45.235]], "sites_fractional": [["Si", 0.0003, 0.4988, 0.6064], ["Si", 0.1638, 0.83, 0.6044], ["Si", 0.0042, 0.0058, 0.6049], ["Si", 0.1617, 0.3342, 0.6049], ["Si", 0.3345, 0.667, 0.6037], ["Si", 0.334, 0.1661, 0.6062], ["Si", 0.4931, 0.4939, 0.6052], ["Si", 0.6662, 0.8294, 0.6049], ["Si", 0.5009, 0.9942, 0.6067], ["Si", 0.6656, 0.3423, 0.6085], ["Si", 0.8366, 0.6745, 0.6048], ["Si", 0.8311, 0.1659, 0.6095], ["C", 0.1671, 0.6663, 0.5916], ["C", 0.3335, 0.9971, 0.5931], ["C", 0.1688, 0.1693, 0.5916], ["C", 0.3309, 0.4999, 0.5913], ["C", 0.5026, 0.8326, 0.5908], ["C", 0.499, 0.3318, 0.5913], ["C", 0.665, 0.6636, 0.592], ["C", 0.8331, 0.9996, 0.5932], ["C", 0.6652, 0.1696, 0.5949], ["C", 0.8345, 0.5043, 0.5932], ["C", 0.0029, 0.8382, 0.591], ["C", 0.9943, 0.3304, 0.592], ["Si", 0.1667, 0.6662, 0.55], ["Si", 0.3337, 0.9997, 0.5506], ["Si", 0.1673, 0.1673, 0.5501], ["Si", 0.3327, 0.4997, 0.5499], ["Si", 0.5008, 0.8335, 0.5496], ["Si", 0.5, 0.3327, 0.5503], ["Si", 0.6663, 0.6657, 0.5501], ["Si", 0.8334, 0.0004, 0.5507], ["Si", 0.6665, 0.168, 0.5516], ["Si", 0.8329, 0.5002, 0.5508], ["Si", 0.0007, 0.8344, 0.5496], ["Si", 0.9981, 0.3322, 0.5506], ["C", 0.1667, 0.5, 0.5364], ["C", 0.3333, 0.8333, 0.5364], ["C", 0.1667, 1.0, 0.5364], ["C", 0.3333, 0.3333, 0.5364], ["C", 0.5, 0.6667, 0.5364], ["C", 0.5, 0.1667, 0.5364], ["C", 0.6667, 0.5, 0.5364], ["C", 0.8333, 0.8333, 0.5364], ["C", 0.6667, 1.0, 0.5364], ["C", 0.8333, 0.3333, 0.5364], ["C", 0.0, 0.6667, 0.5364], ["C", 0.0, 0.1667, 0.5364], ["Si", 0.1667, 0.5, 0.4945], ["Si", 0.3333, 0.8333, 0.4945], ["Si", 0.1667, 1.0, 0.4945], ["Si", 0.3333, 0.3333, 0.4945], ["Si", 0.5, 0.6667, 0.4945], ["Si", 0.5, 0.1667, 0.4945], ["Si", 0.6667, 0.5, 0.4945], ["Si", 0.8333, 0.8333, 0.4945], ["Si", 0.6667, 1.0, 0.4945], ["Si", 0.8333, 0.3333, 0.4945], ["Si", 0.0, 0.6667, 0.4945], ["Si", 0.0, 0.1667, 0.4945], ["C", 0.1667, 0.6667, 0.4806], ["C", 0.3333, 0.0, 0.4806], ["C", 0.1667, 0.1667, 0.4806], ["C", 0.3333, 0.5, 0.4806], ["C", 0.5, 0.8333, 0.4806], ["C", 0.5, 0.3333, 0.4806], ["C", 0.6667, 0.6667, 0.4806], ["C", 0.8333, 0.0, 0.4806], ["C", 0.6667, 0.1667, 0.4806], ["C", 0.8333, 0.5, 0.4806], ["C", 0.0, 0.8333, 0.4806], ["C", 0.0, 0.3333, 0.4806], ["Si", 0.1667, 0.6667, 0.4388], ["Si", 0.3333, 0.0, 0.4388], ["Si", 0.1667, 0.1667, 0.4388], ["Si", 0.3333, 0.5, 0.4388], ["Si", 0.5, 0.8333, 0.4388], ["Si", 0.5, 0.3333, 0.4388], ["Si", 0.6667, 0.6667, 0.4388], ["Si", 0.8333, 0.0, 0.4388], ["Si", 0.6667, 0.1667, 0.4388], ["Si", 0.8333, 0.5, 0.4388], ["Si", 0.0, 0.8333, 0.4388], ["Si", 0.0, 0.3333, 0.4388], ["C", 1.0, 0.5, 0.425], ["C", 0.1667, 0.8333, 0.425], ["C", 0.0, 0.0, 0.425], ["C", 0.1667, 0.3333, 0.425], ["C", 0.3333, 0.6667, 0.425], ["C", 0.3333, 0.1667, 0.425], ["C", 0.5, 0.5, 0.425], ["C", 0.6667, 0.8333, 0.425], ["C", 0.5, 1.0, 0.425], ["C", 0.6667, 0.3333, 0.425], ["C", 0.8333, 0.6667, 0.425], ["C", 0.8333, 0.1667, 0.425], ["Si", 1.0, 0.5, 0.3832], ["Si", 0.1667, 0.8333, 0.3832], ["Si", 0.0, 0.0, 0.3832], ["Si", 0.1667, 0.3333, 0.3832], ["Si", 0.3333, 0.6667, 0.3832], ["Si", 0.3333, 0.1667, 0.3832], ["Si", 0.5, 0.5, 0.3832], ["Si", 0.6667, 0.8333, 0.3832], ["Si", 0.5, 1.0, 0.3832], ["Si", 0.6667, 0.3333, 0.3832], ["Si", 0.8333, 0.6667, 0.3832], ["Si", 0.8333, 0.1667, 0.3832], ["C", 0.1667, 0.6667, 0.3692], ["C", 0.3333, 0.0, 0.3692], ["C", 0.1667, 0.1667, 0.3692], ["C", 0.3333, 0.5, 0.3692], ["C", 0.5, 0.8333, 0.3692], ["C", 0.5, 0.3333, 0.3692], ["C", 0.6667, 0.6667, 0.3692], ["C", 0.8333, 0.0, 0.3692], ["C", 0.6667, 0.1667, 0.3692], ["C", 0.8333, 0.5, 0.3692], ["C", 0.0, 0.8333, 0.3692], ["C", 0.0, 0.3333, 0.3692], ["H", 0.1667, 0.6667, 0.3456], ["H", 0.3333, 0.0, 0.3456], ["H", 0.1667, 0.1667, 0.3456], ["H", 0.3333, 0.5, 0.3456], ["H", 0.5, 0.8333, 0.3456], ["H", 0.5, 0.3333, 0.3456], ["H", 0.6667, 0.6667, 0.3456], ["H", 0.8333, 0.0, 0.3456], ["H", 0.6667, 0.1667, 0.3456], ["H", 0.8333, 0.5, 0.3456], ["H", 0.0, 0.8333, 0.3456], ["H", 0.0, 0.3333, 0.3456], ["Si", 0.9988, 0.4988, 0.9987], ["Si", 0.1706, 0.8371, 0.001], ["Si", 0.997, 0.9955, 0.0006], ["Si", 0.1668, 0.3315, 0.0004], ["Si", 0.3317, 0.6669, 0.9994], ["Si", 0.3349, 0.169, 0.0013], ["Si", 0.497, 0.4976, 0.9984], ["Si", 0.6633, 0.8294, 0.0004], ["Si", 0.5016, 0.0011, 0.0004], ["Si", 0.6646, 0.3302, 0.0002], ["Si", 0.8332, 0.668, 0.0012], ["Si", 0.8343, 0.1641, 0.9984], ["C", 0.1659, 0.6673, 0.0129], ["C", 0.3354, 0.0019, 0.0142], ["C", 0.1632, 0.1629, 0.0139], ["C", 0.3327, 0.5008, 0.0134], ["C", 0.4977, 0.8322, 0.0137], ["C", 0.5015, 0.3353, 0.0145], ["C", 0.6643, 0.6631, 0.0134], ["C", 0.8324, 0.9967, 0.0137], ["C", 0.668, 0.1661, 0.0142], ["C", 0.8323, 0.5002, 0.013], ["C", 0.0014, 0.8326, 0.0141], ["C", 0.0012, 0.333, 0.0131], ["Si", 0.1665, 0.6664, 0.0553], ["Si", 0.3342, 0.0007, 0.0559], ["Si", 0.1653, 0.1656, 0.0557], ["Si", 0.3333, 0.5004, 0.0553], ["Si", 0.4994, 0.8332, 0.0555], ["Si", 0.5008, 0.3342, 0.0557], ["Si", 0.6654, 0.665, 0.0555], ["Si", 0.8333, 0.9998, 0.0554], ["Si", 0.6669, 0.1664, 0.0555], ["Si", 0.8328, 0.4997, 0.0553], ["Si", 0.0002, 0.8332, 0.056], ["Si", 0.0002, 0.3331, 0.0551], ["C", 0.1667, 0.5, 0.0695], ["C", 0.3333, 0.8333, 0.0695], ["C", 0.1667, 1.0, 0.0695], ["C", 0.3333, 0.3333, 0.0695], ["C", 0.5, 0.6667, 0.0695], ["C", 0.5, 0.1667, 0.0695], ["C", 0.6667, 0.5, 0.0695], ["C", 0.8333, 0.8333, 0.0695], ["C", 0.6667, 1.0, 0.0695], ["C", 0.8333, 0.3333, 0.0695], ["C", 0.0, 0.6667, 0.0695], ["C", 0.0, 0.1667, 0.0695], ["Si", 0.1667, 0.5, 0.1113], ["Si", 0.3333, 0.8333, 0.1113], ["Si", 0.1667, 1.0, 0.1113], ["Si", 0.3333, 0.3333, 0.1113], ["Si", 0.5, 0.6667, 0.1113], ["Si", 0.5, 0.1667, 0.1113], ["Si", 0.6667, 0.5, 0.1113], ["Si", 0.8333, 0.8333, 0.1113], ["Si", 0.6667, 1.0, 0.1113], ["Si", 0.8333, 0.3333, 0.1113], ["Si", 0.0, 0.6667, 0.1113], ["Si", 0.0, 0.1667, 0.1113], ["C", 0.1667, 0.6667, 0.1253], ["C", 0.3333, 0.0, 0.1253], ["C", 0.1667, 0.1667, 0.1253], ["C", 0.3333, 0.5, 0.1253], ["C", 0.5, 0.8333, 0.1253], ["C", 0.5, 0.3333, 0.1253], ["C", 0.6667, 0.6667, 0.1253], ["C", 0.8333, 0.0, 0.1253], ["C", 0.6667, 0.1667, 0.1253], ["C", 0.8333, 0.5, 0.1253], ["C", 0.0, 0.8333, 0.1253], ["C", 0.0, 0.3333, 0.1253], ["Si", 0.1667, 0.6667, 0.167], ["Si", 0.3333, 0.0, 0.167], ["Si", 0.1667, 0.1667, 0.167], ["Si", 0.3333, 0.5, 0.167], ["Si", 0.5, 0.8333, 0.167], ["Si", 0.5, 0.3333, 0.167], ["Si", 0.6667, 0.6667, 0.167], ["Si", 0.8333, 0.0, 0.167], ["Si", 0.6667, 0.1667, 0.167], ["Si", 0.8333, 0.5, 0.167], ["Si", 0.0, 0.8333, 0.167], ["Si", 0.0, 0.3333, 0.167], ["C", 1.0, 0.5, 0.1808], ["C", 0.1667, 0.8333, 0.1808], ["C", 0.0, 0.0, 0.1808], ["C", 0.1667, 0.3333, 0.1808], ["C", 0.3333, 0.6667, 0.1808], ["C", 0.3333, 0.1667, 0.1808], ["C", 0.5, 0.5, 0.1808], ["C", 0.6667, 0.8333, 0.1808], ["C", 0.5, 1.0, 0.1808], ["C", 0.6667, 0.3333, 0.1808], ["C", 0.8333, 0.6667, 0.1808], ["C", 0.8333, 0.1667, 0.1808], ["Si", 1.0, 0.5, 0.2226], ["Si", 0.1667, 0.8333, 0.2226], ["Si", 0.0, 0.0, 0.2226], ["Si", 0.1667, 0.3333, 0.2226], ["Si", 0.3333, 0.6667, 0.2226], ["Si", 0.3333, 0.1667, 0.2226], ["Si", 0.5, 0.5, 0.2226], ["Si", 0.6667, 0.8333, 0.2226], ["Si", 0.5, 1.0, 0.2226], ["Si", 0.6667, 0.3333, 0.2226], ["Si", 0.8333, 0.6667, 0.2226], ["Si", 0.8333, 0.1667, 0.2226], ["C", 0.1667, 0.6667, 0.2366], ["C", 0.3333, 0.0, 0.2366], ["C", 0.1667, 0.1667, 0.2366], ["C", 0.3333, 0.5, 0.2366], ["C", 0.5, 0.8333, 0.2366], ["C", 0.5, 0.3333, 0.2366], ["C", 0.6667, 0.6667, 0.2366], ["C", 0.8333, 0.0, 0.2366], ["C", 0.6667, 0.1667, 0.2366], ["C", 0.8333, 0.5, 0.2366], ["C", 0.0, 0.8333, 0.2366], ["C", 0.0, 0.3333, 0.2366], ["H", 0.1667, 0.6667, 0.2602], ["H", 0.3333, 0.0, 0.2602], ["H", 0.1667, 0.1667, 0.2602], ["H", 0.3333, 0.5, 0.2602], ["H", 0.5, 0.8333, 0.2602], ["H", 0.5, 0.3333, 0.2602], ["H", 0.6667, 0.6667, 0.2602], ["H", 0.8333, 0.0, 0.2602], ["H", 0.6667, 0.1667, 0.2602], ["H", 0.8333, 0.5, 0.2602], ["H", 0.0, 0.8333, 0.2602], ["H", 0.0, 0.3333, 0.2602], ["O", 0.1907, 0.3234, 0.9638], ["P", 0.1884, 0.8647, 0.9301], ["O", 0.9304, 0.4372, 0.7678], ["N", 0.1367, 0.1019, 0.6934], ["N", 0.4774, 0.4759, 0.6425], ["O", 0.2174, 0.8459, 0.8211], ["O", 0.1074, 0.3737, 0.8622], ["O", 0.6541, 0.8184, 0.965], ["N", 0.0618, 0.0827, 0.8929], ["O", 0.9324, 0.4194, 0.8295], ["O", 0.0144, 0.7015, 0.7589], ["N", 0.309, 0.2946, 0.9154], ["Sc", 0.8897, 0.2884, 0.8637], ["P", 0.9093, 0.8296, 0.943], ["Sc", 0.5973, 0.6367, 0.9258], ["N", 0.6528, 0.8841, 0.7758], ["O", 0.8559, 0.4151, 0.8944], ["O", 0.3081, 0.1758, 0.8686], ["P", 0.4917, 0.2853, 0.7939], ["P", 0.0566, 0.5874, 0.7634], ["O", 0.4855, 0.3418, 0.688], ["P", 0.4911, 0.8163, 0.6566], ["N", 0.6518, 0.3602, 0.6471], ["Sc", 0.8059, 0.136, 0.6898], ["O", 0.5012, 0.0034, 0.9636], ["O", 0.8026, 0.8285, 0.9211], ["P", 0.8097, 0.036, 0.767], ["Sc", 0.1428, 0.5004, 0.8258], ["P", 0.0134, 0.7683, 0.6642], ["N", 0.1489, 0.5895, 0.7307], ["Sc", 0.5017, 0.1156, 0.7353], ["O", 0.6106, 0.3716, 0.819], ["P", 0.7596, 0.8155, 0.7861], ["O", 0.6885, 0.1694, 0.8375], ["O", 0.1394, 0.9694, 0.7421], ["O", 0.4007, 0.9559, 0.8623], ["O", 0.3489, 0.213, 0.7342], ["O", 0.987, 0.4916, 0.9632], ["O", 0.3559, 0.6857, 0.6406], ["Sc", 0.4217, 0.7745, 0.7736], ["O", 0.3979, 0.4424, 0.8348], ["N", 0.2817, 0.6625, 0.7339], ["N", 0.6689, 0.6052, 0.6839], ["N", 0.4998, 0.9643, 0.6451], ["P", 0.9847, 0.0255, 0.8621], ["O", 0.0201, 0.8094, 0.9232], ["N", 0.9971, 0.6719, 0.6911], ["O", 0.949, 0.323, 0.6978], ["N", 0.8562, 0.7258, 0.6427], ["O", 0.5949, 0.3249, 0.881], ["P", 0.2336, 0.1346, 0.8988], ["P", 0.3574, 0.448, 0.8014], ["O", 0.6581, 0.1462, 0.9162], ["P", 0.3307, 0.6905, 0.9282], ["O", 0.1831, 0.8631, 0.9646], ["N", 0.4771, 0.7908, 0.6911], ["P", 0.3351, 0.8375, 0.8391], ["Sc", 0.2831, 0.3229, 0.6679], ["O", 0.6958, 0.4741, 0.7325], ["O", 0.0233, 0.0303, 0.6418], ["O", 0.156, 0.3357, 0.6404], ["Sc", 0.7763, 0.3219, 0.8002], ["Sc", 0.4944, 0.1435, 0.6676], ["O", 0.7975, 0.1478, 0.7879], ["P", 0.0158, 0.9702, 0.6737], ["O", 0.8394, 0.6955, 0.9639], ["Sc", 0.8463, 0.6625, 0.7257], ["N", 0.2881, 0.4895, 0.693], ["P", 0.743, 0.7539, 0.6649], ["P", 0.2311, 0.0741, 0.7182], ["O", 0.6616, 0.317, 0.9637], ["P", 0.7385, 0.4621, 0.8893], ["Sc", 0.4996, 0.1582, 0.9369], ["O", 0.2745, 0.5421, 0.914], ["O", 0.1762, 0.6312, 0.7865], ["Sc", 0.3084, 0.4385, 0.8806], ["N", 0.3439, 0.1918, 0.9642], ["O", 0.0101, 0.5074, 0.6414], ["O", 0.6207, 0.14, 0.7011], ["O", 0.4151, 0.6086, 0.7955], ["N", 0.6409, 0.8043, 0.6444], ["N", 0.8293, 0.1574, 0.9612], ["N", 0.372, 0.1384, 0.8075], ["Sc", 0.8342, 0.3286, 0.9404], ["O", 0.786, 0.57, 0.8636], ["O", 0.4666, 0.871, 0.8177], ["Sc", 0.0783, 0.4998, 0.6813], ["O", 0.4897, 0.6337, 0.7331], ["O", 0.8294, 0.0803, 0.7355], ["O", 0.7153, 0.7638, 0.8189], ["O", 0.3235, 0.6693, 0.9628], ["N", 0.8494, 0.8921, 0.6863], ["O", 0.1931, 0.3693, 0.7997], ["Sc", 0.4806, 0.1668, 0.8498], ["Sc", 0.5066, 0.4456, 0.7316], ["N", 0.4461, 0.397, 0.7802], ["N", 0.2718, 0.0242, 0.916], ["O", 0.2768, 0.6822, 0.85], ["O", 0.7164, 0.5246, 0.9176], ["O", 0.9874, 0.9676, 0.9624], ["N", 0.9053, 0.9768, 0.7844], ["O", 0.4932, 0.7793, 0.9199], ["O", 0.3329, 0.028, 0.7022], ["O", 0.3358, 0.1605, 0.6423], ["O", 0.8224, 0.1512, 0.645], ["P", 0.5852, 0.4514, 0.6631], ["O", 0.5305, 0.5823, 0.8826], ["Sc", 0.229, 0.9546, 0.7837], ["Sc", 0.6195, 0.5734, 0.8444], ["Sc", 0.6659, 0.9873, 0.9391], ["N", 0.4715, 0.481, 0.9595], ["O", 0.5885, 0.2594, 0.7712], ["O", 0.1394, 0.8114, 0.6414], ["Sc", 0.6903, 0.993, 0.8229], ["P", 0.3927, 0.6369, 0.7078], ["N", 0.2395, 0.7626, 0.9182], ["P", 0.3305, 0.3233, 0.9509], ["O", 0.3892, 0.9436, 0.7619], ["O", 0.8579, 0.0633, 0.8588], ["O", 0.7568, 0.7024, 0.766]]}, "definitions": "The barrier for holes is the channel's valence edge less the insulator's, and that for electrons is the insulator's conduction edge less the channel's. By our own rule, the glass's valence edge passes over one filled level for every 20 anions, which in oxides usually puts it 0.2 to 0.7 eV under the highest, and with nitrogen can put it further. Its conduction edge passes over up to as many empty levels that are spread over fewer than ten atoms.", "notes_on_the_results": {"known_limit": "Against 12 measured cases on GaN and SiC, ten of this method's conduction edges were within about 0.8 eV, as often high as low. MgO's was about 3 eV too low, and that of an oxide of Al and Ti 1.5 eV too high. So a change in the barrier for electrons between insulators was no better than predicting none. "}, "run_times": ["r²SCAN and HSE06 on the channel's crystal (8 atoms): 8 s on 16 vCPUs (Intel Xeon).", "melt, quench and vibrations of the glass with PET-MAD, 6 runs (115 atoms): 2,564 to 2,860 s each on 4 vCPUs (AMD EPYC).", "r²SCAN relaxation of the glass in the DFT code, 6 runs (115 atoms): 207 to 854 s each on 16 vCPUs (AMD EPYC, Intel Xeon).", "levels of the glass in the DFT code, once with HSE06 and twice with dielectric-dependent PBE0, 6 runs (115 atoms): 261 to 494 s each on 16 vCPUs (AMD EPYC).", "melt and quench of the insulator on the channel with PET-MAD, 10 runs (288 atoms): 838 to 5,578 s each on 16 vCPUs (AMD EPYC, Intel Xeon).", "r²SCAN relaxation of the stack in the DFT code, 10 runs (384 atoms): 232 to 477 s each on 16 vCPUs (AMD EPYC, Intel Xeon)."]}